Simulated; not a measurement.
{"formula": "C6H4IN3", "space_group": "P2_1/c", "property": "band gap", "method": {"name": "HSE06, without phonons or spin–orbit coupling, but for the values that name the coupling", "program": "dft", "known_error": ""}, "notes": ["HSE06's band edges were sought on its k-mesh, at points where the ground state's bands lie at or near their edges, and where its own levels pointed to a narrower gap. So a place that symmetry doesn't fix is usually taken from those bands, and is only rough.", "The change that spin–orbit coupling makes to the gap is from HSE06 made self-consistent with it.", "Coordinates of k are in the reciprocal axes of the conventional cell."], "values": {"band_gap_eV": 3.67, "gap_type": "indirect", "valence_top_at": "near k = (0.02, 0, 0.34)", "conduction_bottom_at": "zone-boundary point k = (0.5, 0, 0)", "least_direct_gap_eV": 3.82, "least_direct_gap_at": "zone-boundary point k = (0.5, 0, 0)", "band_gap_with_spin_orbit_eV": 3.66, "least_direct_gap_with_spin_orbit_eV": 3.8}, "structure": {"cell": {"a": 6.475, "b": 13.359, "c": 7.592, "beta": 92.64}, "sites": [["C", "4e", 0.0337, 0.1498, 0.1197], ["C", "4e", 0.0494, 0.651, 0.9436], ["C", "4e", 0.1394, 0.1766, 0.632], ["C", "4e", 0.139, 0.0623, 0.1675], ["C", "4e", 0.1609, 0.6766, 0.4545], ["C", "4e", 0.1999, 0.7244, 0.9888], ["H", "4e", 0.0843, 0.573, 0.9683], ["H", "4e", 0.0857, 0.514, 0.6603], ["H", "4e", 0.2764, 0.6195, 0.4824], ["H", "4e", 0.3469, 0.7018, 0.05], ["N", "4e", 0.1787, 0.2239, 0.1589], ["N", "4e", 0.3303, 0.0865, 0.2273], ["N", "4e", 0.3589, 0.1838, 0.2248], ["I", "4e", 0.3663, 0.0709, 0.7032]], "relaxed_in": "r²SCAN+rVV10", "starting_structure": "a measured one from the Crystallography Open Database"}, "ground_state": {"method": "r²SCAN+rVV10", "program": "dft", "energy_above_hull_meV_per_atom": 394, "band_gap_eV": 2.98, "band_gap_with_spin_orbit_eV": 2.97, "magnetic_order": "none"}, "run_times": {"this_property": ["HSE06 single point with band energies (56 atoms, 18 k-points, bands at 7 k-points): 29 s on 32 vCPUs (AMD EPYC).", "HSE06 single point with band energies (56 atoms, 6 k-points, bands at 2 k-points): 18 s on 16 vCPUs (AMD EPYC).", "HSE06+SOC single point with band energies (56 atoms, 6 k-points, bands at 2 k-points): 2.0 min on 32 vCPUs (Intel Xeon).", "Together these used 85 vCPU-minutes."]}}